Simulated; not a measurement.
{"formula": "LaRu2GeN", "space_group": "Cmcm", "property": "Bader charges", "method": {"name": "r²SCAN, with Bader's analysis of the density", "program": "our DFT code", "known_error": "In our tests on over 100 crystals, our DFT code's and VASP's mean charges of an element differed by 0.01 e in the median, and by about 0.3 e at most, in perchlorates, where our DFT code's match a calculation with all the electrons."}, "notes": ["A Bader charge is not an oxidation state: in a salt it's usually smaller, and in an alloy it also counts how the atoms share the space.", "Our own script averages the atoms' charges, and gives any maximum of the density on a bond between two like atoms of a non-metal or metalloid to those atoms.", "Electrons between the atoms, as in an electride, count as an atom's unless the density has a maximum there."], "structure": {"cell": {"a": 3.956, "b": 11.319, "c": 7.273}, "sites": [["La", "4c", 0, 0.4503, 0.25], ["Ru", "8f", 0, 0.1617, 0.0551], ["Ge", "4c", 0, 0.7286, 0.25], ["N", "4a", 0, 0, 0]], "relaxed_in": "r²SCAN", "starting_structure": "a calculated one from the Alexandria database"}, "values": {"mean_charges_e": {"La": 1.65, "Ru": -0.12, "Ge": -0.13, "N": -1.28}, "mean_basin_volumes_Å3": {"La": 19.6, "Ru": 17.4, "Ge": 15.6, "N": 11.5}}, "ground_state": {"method": "r²SCAN", "program": "our DFT code", "energy_above_hull_meV_per_atom": 16, "magnetic_order": "none"}, "run_times": {"this_property": ["Our DFT code, r²SCAN single point with Bader charges (10 atoms, 540 k-points): 39 s on 4 vCPUs (AMD EPYC)."]}}